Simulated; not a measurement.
{"formula": "C14H17N5", "space_group": "P-1", "property": "band gap", "method": {"name": "HSE06, without phonons or spin–orbit coupling, but for the values that name the coupling", "program": "dft", "known_error": ""}, "notes": ["Coordinates of k are in the reciprocal axes of the conventional cell."], "structure": {"cell": {"a": 5.291, "b": 9.036, "c": 13.344, "alpha": 97.91, "beta": 102.33, "gamma": 95.69}, "sites": [["C", "2i", 0.0092, 0.2694, 0.2114], ["C", "2i", 0.0528, 0.2188, 0.0287], ["C", "2i", 0.1319, 0.7381, 0.9021], ["C", "2i", 0.1685, 0.5742, 0.6568], ["C", "2i", 0.2269, 0.5881, 0.9199], ["C", "2i", 0.3149, 0.8079, 0.2964], ["C", "2i", 0.3112, 0.0655, 0.7974], ["C", "2i", 0.3338, 0.8138, 0.6923], ["C", "2i", 0.3713, 0.1897, 0.4254], ["C", "2i", 0.3933, 0.2184, 0.8196], ["C", "2i", 0.3973, 0.9646, 0.3229], ["C", "2i", 0.4103, 0.9714, 0.7262], ["C", "2i", 0.4192, 0.7186, 0.2277], ["C", "2i", 0.4394, 0.734, 0.6184], ["H", "2i", 0.047, 0.7955, 0.0534], ["H", "2i", 0.0565, 0.8562, 0.5047], ["H", "2i", 0.0466, 0.4717, 0.6588], ["H", "2i", 0.099, 0.1676, 0.2229], ["H", "2i", 0.0618, 0.498, 0.902], ["H", "2i", 0.1299, 0.1141, 0.0439], ["H", "2i", 0.1672, 0.3638, 0.2338], ["H", "2i", 0.1813, 0.1354, 0.5924], ["H", "2i", 0.1635, 0.0192, 0.8335], ["H", "2i", 0.1718, 0.7611, 0.3348], ["H", "2i", 0.2192, 0.3073, 0.0427], ["H", "2i", 0.3013, 0.8259, 0.9202], ["H", "2i", 0.3084, 0.2891, 0.8722], ["H", "2i", 0.3287, 0.5933, 1.0008], ["H", "2i", 0.3332, 0.3835, 0.5199], ["H", "2i", 0.3584, 0.5977, 0.2113], ["H", "2i", 0.3598, 0.5567, 0.8705], ["N", "2i", 0.0949, 0.2085, 0.5484], ["N", "2i", 0.1582, 0.7084, 0.716], ["N", "2i", 0.2729, 0.2708, 0.4967], ["N", "2i", 0.2917, 0.0438, 0.3952], ["N", "2i", 0.3359, 0.5847, 0.5973]], "relaxed_in": "r²SCAN+rVV10", "starting_structure": "a measured one from the Crystallography Open Database"}, "values": {"band_gap_eV": 3.65, "gap_type": "direct", "valence_top_at": "zone-boundary point k = (0.5, −0.5, 0)", "conduction_bottom_at": "zone-boundary point k = (0.5, −0.5, 0)", "least_direct_gap_eV": 3.65, "band_gap_with_spin_orbit_eV": 3.65}, "ground_state": {"method": "r²SCAN+rVV10", "program": "dft", "energy_above_hull_meV_per_atom": 163, "band_gap_eV": 2.93, "magnetic_order": "none"}, "notes_on_the_results": {"notes": ["Spin–orbit coupling doesn't change the gap in r²SCAN on this structure, and so is taken not to change HSE06's."]}, "run_times": {"this_property": ["HSE06 single point with band energies (72 atoms, 20 k-points, bands at 7 k-points): 48 s on 32 vCPUs (Intel Xeon).", "r²SCAN single point, 2 runs (72 atoms): 15 s (80 k-points) and 16 s (20 k-points) on 16 vCPUs.", "r²SCAN single point with band energies, 2 runs (72 atoms, 20 k-points): 11 s (bands at 7 k-points) and 17 s (bands at 81 k-points) on 16 vCPUs (AMD EPYC).", "r²SCAN+SOC single point with band energies (72 atoms, 20 k-points, with a search for the band edges over many further k-points): 22 s on 16 vCPUs (AMD EPYC).", "Together these used 47 vCPU-minutes.", "Of these, the runs added for a study of the band edges with spin–orbit coupling (methods run: r²SCAN, r²SCAN+SOC) used 22 vCPU-minutes.", "A calculation may also rest on runs that weren't added for it."]}}